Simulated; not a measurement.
{"formula": "Y3SbAs2", "space_group": "P-3m1", "property": "Bader charges", "method": {"name": "r²SCAN+rVV10, with Bader's analysis of the density", "program": "our DFT code", "known_error": "In our tests on over 100 crystals, our DFT code's and VASP's mean charges of an element differed by 0.01 e in the median, and by about 0.3 e at most, in perchlorates, where our DFT code's match a calculation with all the electrons."}, "notes": ["Sites are numbered by element in the order of the structure's list, and are given only where an element's atoms differ by 0.05 e or more.", "A Bader charge is not an oxidation state: in a salt it's usually smaller, and in an alloy it also counts how the atoms share the space.", "Our own script averages the atoms' charges, and gives any maximum of the density on a bond between two like atoms of a non-metal or metalloid to those atoms.", "Electrons between the atoms, as in an electride, count as an atom's unless the density has a maximum there.", "The values leave out spin–orbit coupling."], "values": {"mean_charges_e": {"Y": 1.79, "Sb": -1.68, "As": -1.84}, "charges_of_unlike_sites_e": {"Y1": 1.83, "Y2": 1.77}, "mean_basin_volumes_Å3": {"Y": 15.9, "Sb": 39.9, "As": 34.3}}, "structure": {"cell": {"a": 4.176, "c": 10.346}, "sites": [["Y", "1a", 0, 0, 0], ["Y", "2d", "1/3", "2/3", 0.3179], ["Sb", "1b", 0, 0, 0.5], ["As", "2d", "1/3", "2/3", 0.8397]], "relaxed_in": "r²SCAN+rVV10", "starting_structure": "a calculated one from the Open Quantum Materials Database"}, "ground_state": {"method": "r²SCAN+rVV10", "program": "our DFT code", "energy_above_hull_meV_per_atom": 18, "magnetic_order": "none"}, "run_times": {"this_property": ["Our DFT code, r²SCAN+rVV10 single point with Bader charges (6 atoms, 576 k-points): 15 s on 4 vCPUs (AMD EPYC)."]}}